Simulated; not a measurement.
{"formula": "ZrOSe", "space_group": "P2_13", "property": "infrared spectrum", "method": {"name": "r²SCAN, from the harmonic vibrations at Γ and the Born charges", "program": "dft", "known_error": "In our tests of r²SCAN on 200 measured infrared and Raman lines of 41 crystals, half of the frequencies were within 1.6% and nine in ten within 7%, soft ones worst, but no intensity was compared with a measurement."}, "notes": ["By symmetry, the optical modes are 3A + 3E, seen in Raman spectra alone; and 8T, seen in both Raman and infrared spectra.", "Only a few kinds of bond are examined in naming a mode's motion, so it may also stretch others.", "The lines are at their harmonic, transverse frequencies. Stability away from Γ wasn't calculated. Intensities are areas, averaged over directions and for a mole of the formula as it's written. A relative one has the largest as 100, and is null where symmetry forbids the line. Only the main shares of the kinetic energy are given.", "The remaining notes are on the crystal's structure and ground state.", "The gap in r²SCAN is typically 20 to 30% too narrow, by our tests."], "values": {"infrared_active_lines": 8, "strongest_line_cm-1": 452, "its_intensity_km_per_mol": 1986, "total_intensity_km_per_mol": 3072, "highest_polar_longitudinal_frequency_cm-1": 571, "lines": [{"frequency_cm-1": 136, "symmetry": "E", "relative_intensity": null, "raman_active": true, "kinetic_energy": "Zr 89%"}, {"frequency_cm-1": 145, "symmetry": "A", "relative_intensity": null, "raman_active": true, "kinetic_energy": "Se 49%, Zr 49%"}, {"frequency_cm-1": 149, "symmetry": "T", "relative_intensity": 3, "raman_active": true, "kinetic_energy": "Se 52%, Zr 47%"}, {"frequency_cm-1": 155, "symmetry": "E", "relative_intensity": null, "raman_active": true, "kinetic_energy": "Se 94%"}, {"frequency_cm-1": 166, "symmetry": "T", "relative_intensity": 2, "raman_active": true, "kinetic_energy": "Se 90%"}, {"frequency_cm-1": 170, "symmetry": "T", "relative_intensity": 11, "raman_active": true, "kinetic_energy": "Se 62%, Zr 33%"}, {"frequency_cm-1": 211, "symmetry": "A", "relative_intensity": null, "raman_active": true, "kinetic_energy": "Zr 51%, Se 49%"}, {"frequency_cm-1": 225, "symmetry": "T", "relative_intensity": 17, "raman_active": true, "kinetic_energy": "Zr 65%, Se 34%"}, {"frequency_cm-1": 253, "symmetry": "T", "relative_intensity": 2, "raman_active": true, "kinetic_energy": "Zr 76%, O 18%"}, {"frequency_cm-1": 289, "symmetry": "A", "relative_intensity": null, "raman_active": true, "kinetic_energy": "O 98%"}, {"frequency_cm-1": 326, "symmetry": "T", "relative_intensity": 5, "raman_active": true, "kinetic_energy": "O 71%, Zr 18%"}, {"frequency_cm-1": 442, "symmetry": "E", "relative_intensity": null, "raman_active": true, "kinetic_energy": "O 93%", "motion": "stretches Zr–O"}, {"frequency_cm-1": 452, "symmetry": "T", "relative_intensity": 100, "raman_active": true, "kinetic_energy": "O 93%", "motion": "stretches Zr–O"}, {"frequency_cm-1": 521, "symmetry": "T", "relative_intensity": 14, "raman_active": true, "kinetic_energy": "O 96%", "motion": "stretches Zr–O"}]}, "structure": {"cell": {"a": 5.845}, "sites": [["Zr", "4a", 0.0779, 0.0779, 0.0779], ["O", "4a", 0.6504, 0.6504, 0.6504], ["Se", "4a", 0.3413, 0.3413, 0.3413]], "relaxed_in": "r²SCAN", "starting_structure": "a calculated one from the Materials Project"}, "ground_state": {"method": "r²SCAN", "program": "dft", "energy_above_hull_meV_per_atom": 34, "magnetic_order": "none"}, "notes_on_the_results": {"notes": ["The Born charges, as means over directions and each element's atoms, are 5.24 for Zr, −3.22 for O and −2.03 for Se. A line's dipole needn't follow from the mean Born charges, since their principal values run from −3.84 to −1.96 for O. A flat surface's strongest phonon polariton, at which the permittivity is −1, lies at 561 cm⁻¹.", "The remaining notes are on the crystal's structure and ground state.", "An estimate puts this formula's other structure higher. It rests on a stored DFT result in the DFT code's r²SCAN+rVV10, shifted by a fit to the scale of the DFT code's r²SCAN. Only the shift depends on a structure that a learned potential relaxed."]}, "run_times": {"this_property": ["r²SCAN DFPT Γ-point phonons, permittivity and Born charges with their ground state (12 atoms, 5×5×5 k-mesh, further k-points of its own for the field's response): 74 s on 4 vCPUs (AMD EPYC 9R45)."]}}